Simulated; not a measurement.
{"formula": "Mg5Ni6Ge", "space_group": "Immm", "property": "Bader charges", "method": {"name": "r²SCAN, with Bader's analysis of the density", "program": "our DFT code", "known_error": "In our tests on over 100 crystals, our DFT code's and VASP's mean charges of an element differed by 0.01 e in the median, and by about 0.3 e at most, in perchlorates, where our DFT code's match a calculation with all the electrons."}, "notes": ["Sites are numbered by element in the order of the structure's list, and are given only where an element's atoms differ by 0.05 e or more.", "A Bader charge is not an oxidation state: in a salt it's usually smaller, and in an alloy it also counts how the atoms share the space.", "Our own script averages the atoms' charges, and gives any maximum of the density on a bond between two like atoms of a non-metal or metalloid to those atoms.", "Electrons between the atoms, as in an electride, count as an atom's unless the density has a maximum there."], "caution": "The crystal's structure or ground state is in some doubt; see the notes after the results.", "values": {"mean_charges_e": {"Mg": 1.56, "Ni": -1.27, "Ge": -0.22}, "charges_of_unlike_sites_e": {"Ni1": -0.98, "Ni2": -1.41}, "mean_basin_volumes_Å3": {"Mg": 5.3, "Ni": 19.7, "Ge": 15.3}}, "structure": {"cell": {"a": 4.252, "b": 5.917, "c": 12.745}, "sites": [["Mg", "2a", 0, 0, 0], ["Mg", "4i", 0, 0, 0.3222], ["Mg", "4j", 0.5, 0, 0.1638], ["Ni", "4h", 0, 0.222, 0.5], ["Ni", "8l", 0, 0.2666, 0.1562], ["Ge", "2d", 0.5, 0, 0.5]], "relaxed_in": "r²SCAN", "starting_structure": "a calculated one from the Alexandria database"}, "ground_state": {"method": "r²SCAN", "program": "our DFT code", "energy_above_hull_meV_per_atom": 90, "magnetic_order": "none", "kind_of_order_is_decided_in_this_method": false}, "notes_on_the_results": {"notes": ["The remaining notes are on the crystal's structure and ground state.", "The crystal's relaxation began in space group C2/m with 12 atoms in the primitive cell, and ended within 0.03 Å of the higher symmetry of space group Immm.", "The magnetic order is undecided, since the lowest states are too close to rank with confidence."]}, "run_times": {"this_property": ["Our DFT code, r²SCAN single point with Bader charges (12 atoms, 540 k-points): 15 s on 16 vCPUs (AMD EPYC)."]}}